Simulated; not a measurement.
{"formula": "BaCoIrO6", "space_group": "P312", "property": "Mössbauer parameters", "of": {"nucleus": "193Ir"}, "method": {"name": "r²SCAN", "program": "dft", "known_error": "These runs use the DFT code's usual PAW data, as the ground state did."}, "notes": ["Those differ slightly, which adds to the error of any difference between the runs, and can by itself fail a check.", "The hyperfine field rests on the calculated magnetic order, leaves out its orbital and dipolar parts, which can be as large, and isn't given as a value. It has hardly been tested at this nucleus, and may be several times off.", "Spin–orbit coupling is left out, which can move the gradients at and beside Ir. In our tests it moved some heavy elements' by next to nothing, and Bi's in Bi₂Se₃ by over half.", "The gradients are those of the magnetic state, whose order, uneven filling of the orbitals or slight distortion can give a site a gradient or an asymmetry that the structure's symmetry forbids.", "The remaining notes are on the crystal's structure and ground state.", "The ground state leaves out spin–orbit coupling, which may narrow its gap.", "r²SCAN+U can choose the wrong magnetic order, or give one to a crystal that really has none."], "caution": "The crystal's structure or ground state is in some doubt; see the notes after the results.", "values": {"sites": {"Ir": {"isomer_shift_mm_per_s": 1.12, "quadrupole_splitting_mm_per_s": -6.17, "Vzz_1e21_V_per_m2": -40.0, "asymmetry": 0.06, "Vzz_axis": "along c", "contact_hyperfine_field_T": null}}}, "structure": {"cell": {"a": 5.079, "c": 5.667}, "sites": [["Ba", "1a", 0, 0, 0], ["Co", "1d", "1/3", "2/3", 0.5], ["Ir", "1f", "2/3", "1/3", 0.5], ["O", "6l", 0.0044, 0.397, 0.6874]], "relaxed_in": "r²SCAN+U (U = 2.3 eV on Co)", "starting_structure": "a calculated one from the Alexandria database"}, "ground_state": {"method": "r²SCAN+U", "program": "dft", "energy_above_hull_meV_per_atom": 40, "magnetic_order": "antiferromagnetic"}, "notes_on_the_results": {"notes": ["The parameters are for atoms at rest. Velocities are for the γ ray of 73 keV. They are calculated without the U, on the structure and in the magnetic order that r²SCAN+U gave. The splitting has the sign of eQVzz, for the ground level's tabulated quadrupole moment Q of +751 mb (Stone, IAEA, INDC(NDS)-0833, 2021).", "At Ir the calculation gives a contact hyperfine field of size 1.7 T.", "By Löwdin's projections in the DFT code, Ir's d orbitals hold 6.58 electrons, and dxy + dx²−y² − (dxz + dyz)/2 − dz² is −0.42, with z along the axis of Vzz. These counts move charge from anions to cations, so they compare only between sites with like neighbours, and to about 0.03 electron. A positive imbalance makes Vzz more positive, but uneven p orbitals, which aren't counted, often outweigh it.", "The isomer shift is against Ir metal, from the density at the nucleus by a straight line that is fitted to the measured shifts of 7 sites. So few sites make the known error itself unsure, and five of them are complex ions, which we calculated in salts of our own choice.", "The remaining notes are on the crystal's structure and ground state.", "In its magnetic order, a distortion strains the crystal by up to 0.6% and shifts atoms by up to 0.01 Å, which is averaged out in the structure that is given.", "Where a spin is spread over several atoms, as here, the gap in r²SCAN+U was mostly from a tenth to nearly all of HSE06's in our tests."]}, "run_times": {"this_property": ["r²SCAN single point with electric field gradients (18 atoms, 144 k-points, spin-polarised): 2.3 min on 4 vCPUs (Intel Xeon).", "r²SCAN single point (18 atoms, 36 k-points, spin-polarised): 30 s on 4 vCPUs (AMD EPYC).", "r²SCAN single point (18 atoms, 144 k-points, spin-polarised): 42 s on 16 vCPUs (AMD EPYC).", "r²SCAN single point (18 atoms, 144 k-points, spin-polarised): 41 s on 16 vCPUs (AMD EPYC).", "Together these used 33 vCPU-minutes."]}}